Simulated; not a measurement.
{"formula": "Bi4In2S9", "space_group": "P-3c1", "property": "band gap under pressure", "method": {"name": "r²SCAN+rVV10, from cells of slightly less and more volume with the shape and atoms relaxed, at 0 K", "program": "dft", "known_error": "In our tests of r²SCAN on nine mostly stiff crystals without moments, the gap's dE/d ln V was on average 1.0 eV from the measured one and its dE/dP 7 meV per GPa, though a soft crystal's error per GPa can be many times that."}, "notes": ["The remaining notes are on the crystal's structure and ground state.", "The ground state's band edges weren't searched for again with spin–orbit coupling, so its gap with that may be too wide. The ground state's two gaps alone don't show whether spin–orbit coupling has inverted the bands.", "Without spin–orbit coupling, the gap in r²SCAN+rVV10 of a compound of Pb, Bi or Po can be far wider than the real one, as it is in PbTe and Bi₂Te₃.", "With spin–orbit coupling a gap in r²SCAN+rVV10 is usually too narrow, unless the bands are inverted, so it needn't be nearer the real one than the gap without."], "caution": "Some of these results are doubtful; see the notes after them.", "values": {"gap_slope_with_pressure_meV_per_GPa": 6.5, "gap_slope_with_log_volume_eV": -0.48, "least_direct_gap_slope_with_log_volume_eV": -0.48, "hydrostatic_bulk_modulus_GPa": 72.9}, "structure": {"cell": {"a": 6.896, "c": 18.559}, "sites": [["Bi", "4d", "1/3", "2/3", 0.02], ["Bi", "4d", "1/3", "2/3", 0.3137], ["In", "4c", 0, 0, 0.1509], ["S", "6f", 0.2833, 0, 0.25], ["S", "12g", 0.0316, 0.348, 0.9142]], "relaxed_in": "r²SCAN+rVV10", "starting_structure": "a calculated one from the Alexandria database"}, "ground_state": {"method": "r²SCAN+rVV10", "program": "dft", "energy_above_hull_meV_per_atom": 69, "band_gap_eV": 0.95, "band_gap_with_spin_orbit_eV": 0.61, "magnetic_order": "none"}, "notes_on_the_results": {"notes": ["With 2% less and more volume (steps of 0.02 in ln V), and the shape and atoms relaxed, the pressure changes by +1.52 and −1.39 GPa, which is a bulk modulus of 72.9 GPa. Each 1% of volume changes a by 0.29% and c by 0.42%.", "The r²SCAN+rVV10 gap changes by +8 meV when squeezed and by −11 meV when stretched, so dE/d ln V is −0.48 eV and dE/dP is 6.5 meV per GPa.", "The gap stays direct, so the least direct gap has nearly the same slope.", "A slope of under 1 eV in the volume is within the method's error, so even its sign is unsure.", "Spin–orbit coupling may invert the bands, and these values, which leave it out, could then be far off."]}, "run_times": {"this_property": ["r²SCAN+rVV10 relaxation in a fixed cell, 5 runs (30 atoms, 72 k-points): from 17 s (1 step) to 49 s (7 steps) on 16 vCPUs (AMD EPYC), summing to 2.8 min.", "r²SCAN+rVV10 single point with band energies, 3 runs (30 atoms, 36 k-points, bands at 13 k-points): 12 to 14 s each on 16 vCPUs (AMD EPYC), summing to 40 s.", "Together these used 55 vCPU-minutes."]}}